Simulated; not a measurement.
{"formula": "Zr3Co2Zn", "space_group": "P4/mmm", "property": "magnetic moments under pressure", "method": {"name": "r²SCAN, from cells of slightly less and more volume with the shape and atoms relaxed, at 0 K", "program": "dft", "known_error": "In our tests of r²SCAN on three strongly magnetic metals, the net moment's fall with pressure was within 12% of the measured one in two of them, but three times too small in YFe₂, and in 29 crystals whose d ln m/d ln V was 1 or more, another meta-GGA found no magnetic order in half, and typically differed by a factor of two in the rest."}, "notes": ["The remaining notes are on the crystal's structure and ground state.", "r²SCAN puts the magnetic metals Cr, Fe and Co too low in energy beside many of their compounds, so one that has been made can seem unstable, most of all where that element is among its competing phases.", "r²SCAN can give a metal moments that are too large, or that the real one lacks, and can choose the wrong order."], "structure": {"cell": {"a": 3.229, "c": 9.872}, "sites": [["Zr", "1a", 0, 0, 0], ["Zr", "2g", 0, 0, 0.324], ["Co", "2h", 0.5, 0.5, 0.1642], ["Zn", "1d", 0.5, 0.5, 0.5]], "relaxed_in": "r²SCAN", "starting_structure": "a calculated one from the Alexandria database"}, "values": {"log_moment_slope_with_log_volume": 1.21, "hydrostatic_bulk_modulus_GPa": 126}, "ground_state": {"method": "r²SCAN", "program": "dft", "energy_above_hull_meV_per_atom": 10, "magnetic_order": "antiferromagnetic"}, "notes_on_the_results": {"notes": ["With 2% less and more volume (steps of 0.02 in ln V), and the shape and atoms relaxed, in the same magnetic order, the pressure changes by +2.62 and −2.40 GPa, which is a bulk modulus of 126 GPa. Each 1% of volume changes a by 0.32% and c by 0.37%.", "The integral of the spin density's size, which is 0.72 μB per atom, changes by −2.43% when squeezed and by +2.42% when stretched, so d ln m/d ln V is 1.21."]}, "run_times": {"this_property": ["r²SCAN relaxation in a fixed cell, 5 runs (12 atoms, 484 k-points, spin-polarised): from 10 s (1 step) to 47 s (3 steps) on 16 vCPUs, summing to 1.9 min."]}}